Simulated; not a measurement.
{"formula": "AgGa0.633Al0.367O2", "space_group": "R-3m", "property": "random alloy", "of": {"alloy": "AgGa1-xAlxO2", "x": 0.367}, "method": {"name": "r²SCAN on a special quasirandom cell of 120 atoms, at 0 K and without the entropy of mixing; the gap is HSE06's without spin–orbit coupling, self-consistent on one k-point, plus what a dense mesh adds in the end members, and with degenerate band edges averaged", "program": "The DFT code, and icet 4.0 for the arrangement", "known_error": "In our tests on 80 compounds of Cu or Ag, HSE06 missed the measured gap by 0.35 eV on average, and was usually too narrow; in 15 alloys, mostly of tetrahedral semiconductors, its bowing was 0.2 eV off on average."}, "notes": ["The distances are means over each shared site's 6 nearest atoms.", "The formation energy is relative to fcc Ag, α-Ga, fcc Al and O₂ molecules.", "Coordinates of k are in the reciprocal axes of the conventional cell."], "structure": {"cell": {"a": 2.946, "c": 18.538}, "sites": [["Ag", "3a", 0, 0, 0], [{"Ga": 0.633, "Al": 0.367}, "3b", 0, 0, 0.5], ["O", "6c", 0, 0, 0.1135]], "relaxed_in": "r²SCAN", "starting_structure": "one between the relaxed AgGaO2 and AgAlO2, both begun in the structure of AgGaO2, which is a calculated one from the Open Quantum Materials Database"}, "values": {"band_gap_eV": 2.33, "band_gap_with_spin_orbit_eV": 2.32, "gap_type": "indirect", "valence_top_at": "zone-boundary point k = (0, 0.5, 1)", "conduction_bottom_at": "Γ", "bowing_at_this_x_eV": -0.08, "end_members_gaps_in_this_structure_eV": {"AgGaO2": 2.02, "AgAlO2": 2.8}, "mixing_energy_meV_per_atom": 4.3, "interaction_parameter_eV_per_shared_site": 0.074, "formation_energy_eV_per_atom": -1.697, "density_g_per_cm3": 6.93, "volume_Å3_per_atom": 11.61, "volume_above_vegards_law_percent": 0.0, "mean_nearest_neighbour_distances_Å": {"Ga–O": 1.99, "Al–O": 1.93}}, "ground_state": {"method": "r²SCAN", "program": "dft", "energy_above_hull_meV_per_atom": 4}, "notes_on_the_results": {"notes": ["The structure is the supercell's average, in AgGaO2's symmetry, and the atoms lie up to 0.09 Å from its sites. A learned potential took the relaxation's first steps, and DFT finished it."]}, "run_times": {"this_property": ["r²SCAN single point, 6 runs: from 3 s (4 atoms, 200 k-points, light settings) to 6 s (4 atoms, 240 k-points) on 4 vCPUs, summing to 28 s.", "r²SCAN relaxation (4 atoms, 256 k-points, 6 steps): 5 s on 4 vCPUs (Intel Xeon 6975P-C).", "r²SCAN single point with band energies, 2 runs (4 atoms, 256 k-points): 6 s (bands at 150 k-points) and 6 s (bands at 21 k-points) on 4 vCPUs (AMD EPYC).", "The learned potential PET-MAD, first guess at the structure, which DFT may not use (4 atoms): 13 s on 4 vCPUs (AMD EPYC).", "r²SCAN single point, 3 runs (4 atoms): from 5 s (256 k-points, spin-polarised) to 6 s (240 k-points) on 4 vCPUs (AMD EPYC), summing to 17 s.", "r²SCAN relaxation (4 atoms, 256 k-points, 5 steps): 6 s on 4 vCPUs (AMD EPYC).", "r²SCAN relaxation (120 atoms, 2×2×2 k-mesh, 4 steps): 95 s on 16 vCPUs (AMD EPYC).", "r²SCAN single point with band energies, 4 runs (4 atoms): from 4 s (256 k-points, bands at 28 k-points) to 5 s (256 k-points, bands at 155 k-points) on 4 vCPUs (AMD EPYC), summing to 17 s.", "r²SCAN single point with band energies (120 atoms, 1 k-point, bands at 10 k-points): 64 s on 16 vCPUs (AMD EPYC).", "The learned potential PET-MAD, relaxations of the shaken end members, with the choice of their supercell (120 atoms): 63 s on 4 vCPUs (AMD EPYC).", "HSE06 single point with band energies, 4 runs (4 atoms, bands at 4 k-points): from 8 s (30 k-points) to 16 s (432 k-points) on 16 vCPUs (AMD EPYC), summing to 43 s.", "icet and the learned potential PET-MAD, search for a special quasirandom structure, and its relaxation to start DFT from (120 atoms): 37 s on 4 vCPUs (AMD EPYC).", "r²SCAN+SOC single point with band energies, 2 runs (4 atoms, 30 k-points, bands at 4 k-points): 6 s each on 4 vCPUs (AMD EPYC).", "HSE06 single point with unfolded bands (120 atoms, 1 k-point, bands at 3 k-points): 38 min on 16 vCPUs (AMD EPYC).", "Together these used 11 vCPU-hours.", "Its runs, timed or not, include those on its pure end members."]}}